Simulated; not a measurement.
{"formula": "MoN", "space_group": "P6_3/mmc", "property": "dilute substitutional solute", "of": {"solute": "Cu"}, "method": {"name": "r²SCAN supercell, relaxed in a fixed cell and corrected for its strain", "program": "dft", "known_error": "In pure non-magnetic metals, plain r²SCAN missed 22 measured heats of solution by 0.13 eV on average and up to 0.5, 32 changes of volume by 0.6 Å³ and up to 3.8, with transition metals' the worst, and 18 bindings with a vacancy by 0.07 eV and up to 0.2, and all three heats at saturation were 0.3 to 0.7 eV too high; no compound was checked."}, "notes": ["One atom of Cu took the place of one of Mo or N in a supercell of 64 atoms that repeats every 9.4 Å, and the atoms were relaxed in the fixed cell. Each of two unlike sites was calculated.", "No site between the atoms was calculated. Each relaxation kept its starting symmetry, so a lower form with less would have been missed. Zero-point motion and the entropy of vibrations are left out.", "The remaining notes are on the crystal's structure and ground state.", "A measured crystal that otherwise matches it is reported with a distortion to a lower symmetry, which the calculated one lacks."], "caution": "The crystal's structure or ground state is in some doubt; see the notes after the results.", "values": {"heat_of_solution_from_its_element_eV": null, "heat_of_solution_at_saturation_eV": null, "change_of_volume_Å3_per_solute_atom": null}, "structure": {"cell": {"a": 2.847, "c": 5.673}, "sites": [["Mo", "2a", 0, 0, 0], ["N", "2c", "1/3", "2/3", 0.25]], "relaxed_in": "r²SCAN", "starting_structure": "a calculated one from the Materials Project"}, "ground_state": {"method": "r²SCAN", "program": "dft", "energy_above_hull_meV_per_atom": 60, "magnetic_order": "none"}, "notes_on_the_results": {"notes": ["With the Cu on Mo, a check fails. The crystal itself has a lower form, into which the defect lets it relax. With the atom put back, the supercell of 64 atoms relaxes to 4 meV per atom under the crystal, or 0.24 eV in all. There Mo has moved furthest, by 0.10 Å, and to within 0.1 Å the space group is Pmna. In a metal, so small a gain may come from the sampling of k-points. So the numbers below are only as calculated, and none counts as a value.", "Its heat of solution on Mo is 1.54 eV, counted from fcc Cu (space group Fm-3m). That is for the growth of the host that favours the solute most, with a chemical potential, counted from the element at 0 K, of 0.00 eV for Mo, in equilibrium with solid Mo₅N₆ (structure by analogy). It would be 3.18 eV on N, in the growth that favours each. None of the compounds of Cu that were calculated would form first in that growth, so the heat at saturation is the same. The higher that is, the less dissolves. The host lies 60 meV per atom above its competing phases, which set the chemical potentials. Its own atoms' are on average that much higher, and one element's may be several times that, which would shift the heats.", "Relaxing moves the nearest atoms: 6 N by 0.05 Å outwards on average. By the cell's stress and the host's bulk modulus, each atom of Cu would swell the crystal by 0.8 Å³, or 8% of a mean atom's volume. The Cu has next to no moment.", "The remaining notes are on the crystal's structure and ground state.", "Another structure of this formula, a measured one (COD 1532798) in space group P6_3mc, lies 27 meV per atom below the crystal."]}, "run_times": {"this_property": ["Choice of a supercell: 3 s on 16 vCPUs (AMD EPYC).", "r²SCAN single point, 3 runs (4 atoms, 3,456 k-points): 14 to 17 s each on 4 vCPUs (AMD EPYC), summing to 48 s.", "r²SCAN single point, 6 runs (64 atoms): from 37 s (3×3×3 k-mesh, spin-polarised) to 5.6 min (6×6×6 k-mesh) on 16 vCPUs (AMD EPYC), summing to 13 min.", "r²SCAN relaxation in a fixed cell, 4 runs (64 atoms, 3×3×3 k-mesh): from 38 s (6 steps) to 77 s (9 steps) on 16 vCPUs (AMD EPYC), summing to 4.2 min.", "Together these used 4.7 vCPU-hours.", "Its runs, timed or not, include those on the perfect crystal, but not any shared ones behind its elements' energies and its competing phases."]}}